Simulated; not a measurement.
{"material": "amorphous As₃₈Ge₁₃Se₄₉", "family": "selector and phase-change alloys", "design": {"base": "Se", "second": "As", "second_percent": 38, "third": "Ge", "third_percent": 13, "fourth": null, "fourth_percent": 0}, "nominal_atomic_percent": {"As": 38.0, "Ge": 13.0, "Se": 49.0}, "method": "One cell of this glass, which learned potentials quenched from the melt and DFT then relaxed. One cell's values scatter about the glass's. The melts were cooled under a load, which was chosen to bring six trial glasses near their measured densities. So fast a quench leaves more disorder than a real glass has, and the composition may really crystallise or unmix. VASP then calculated the cells in r²SCAN+rVV10 at one k-point, without spin. A cell counts as relaxed if no force is over 0.15 eV/Å. A learned potential proposes how the ions follow a strain or a field, and directions in which it slides are pinned. That can leave one cell's modulus a fifth too high. The moduli are Voigt's averages, an upper bound. Neighbours are counted within 0.4 Å of the sum of their covalent radii but not across four-membered rings, and their means are over the atoms. The mean bond length averages each kind of bond's median. The formation energy is from the elements' crystals and molecules, whose runs had their own cutoff and k-meshes, with no correction. The electrons' responses are plain r²SCAN's. The spectrum is of independent electrons on a finer mesh, with the empty bands raised by HSE06's shift. Tauc's line is fitted where α is 100,000 to 400,000 per cm. The index is at 1550 nm, from that spectrum alone. The index leaves out the defects' absorption, below the Tauc gap or under 0.25 eV in r²SCAN. A nearly gapless cell's index can be a fifth from the others'.", "check_against_measurements": {"summary": "Against measurements on chalcogenide films and glasses, this method's mean error, and its root-mean-square error in a change, were: density 3% low and 4% (32 cases, and 1 with no value); Young's modulus 14% low and 20% (32 cases); index 7% high and 11% (18 cases); dielectric constant κ 4% high and 24% (8 cases, and 2 with no value); Tauc gap 22% low and 29% (27 cases). Over amorphous materials of all sorts, they were 1% high and 2% for 50 bond lengths, and 1% high and 13% for 53 coordination numbers. Between like materials the Tauc gap did no better than predicting no change. There were too few cases to judge dielectric constant κ. No formation energy or thermal conductivity was compared.", "properties": {"density": {"bar": "met", "least_change_taken_as_resolved": "10%"}, "Young's modulus": {"bar": "missed, with an error in a change of 20%, against a bar of 13% and 44% for predicting no change", "least_change_taken_as_resolved": "22%"}, "refractive index": {"bar": "missed, with an error in a change of 11%, against a bar of 3.5% and 22% for predicting no change", "least_change_taken_as_resolved": "13%"}, "mean bond length": {"bar": "missed, with an error in a change of 2.7% among films, against a bar of 2% and 22% for predicting no change", "least_change_taken_as_resolved": "4%"}, "mean coordination number": {"bar": "missed, with an error in a change of 13% (15% among films), against a bar of 10% and 69% for predicting no change", "least_change_taken_as_resolved": "17%"}}, "failed": {"Tauc gap, between like materials": "an error in a change of 29%, against a bar of 9% and 24% for predicting no change"}}, "atoms_in_the_cell": {"As": 38, "Ge": 13, "Se": 49}, "density_g_per_cm3": 4.5, "youngs_modulus_gpa": 21.42, "mean_coordination": 2.64, "mean_bond_length_angstrom": 2.434, "formation_energy_ev_per_atom": -0.063, "bulk_modulus_gpa": 16.069, "shear_modulus_gpa": 8.382, "failures": [], "structure_from_the_learned_potential": {"cubic_cell_side_angstrom": 14.129, "positions_angstrom": {"As": [[13.205, 2.341, 8.254], [3.997, 12.228, 11.539], [11.089, 4.728, 10.199], [10.223, 7.046, 0.503], [1.636, 11.823, 2.333], [4.67, 6.604, 6.309], [11.858, 1.744, 2.66], [10.063, 13.554, 0.095], [10.02, 1.904, 14.046], [7.15, 5.68, 8.922], [6.273, 13.368, 5.156], [12.617, 3.515, 11.748], [11.07, 14.069, 6.269], [5.778, 8.89, 11.537], [0.99, 0.041, 1.997], [1.38, 0.358, 10.58], [9.214, 10.362, 9.693], [11.707, 13.457, 1.955], [9.562, 1.983, 3.611], [3.233, 11.79, 4.221], [9.837, 7.712, 2.93], [13.996, 11.568, 4.008], [11.141, 10.463, 4.908], [5.44, 13.099, 13.395], [13.438, 4.412, 9.559], [12.48, 3.309, 6.073], [13.872, 7.977, 7.506], [0.666, 4.229, 5.989], [0.929, 3.976, 2.132], [1.701, 2.099, 13.485], [2.591, 7.146, 11.797], [3.116, 3.594, 0.764], [6.345, 12.395, 8.568], [0.495, 13.498, 5.456], [12.756, 1.134, 4.88], [3.969, 10.084, 12.75], [8.145, 1.904, 1.565], [2.882, 0.243, 0.458]], "Ge": [[4.728, 0.144, 8.202], [6.383, 5.078, 13.024], [7.526, 4.57, 4.881], [6.771, 6.273, 1.841], [6.051, 3.634, 7.928], [4.941, 6.866, 8.768], [7.604, 10.559, 11.588], [0.033, 6.742, 0.49], [10.667, 9.863, 11.62], [10.062, 1.412, 10.554], [13.639, 9.203, 12.118], [1.037, 9.626, 5.082], [10.413, 8.107, 7.414]], "Se": [[4.993, 9.188, 9.293], [1.391, 2.473, 7.466], [5.296, 12.424, 3.166], [2.472, 13.565, 8.647], [10.827, 9.858, 2.549], [2.914, 2.023, 11.416], [7.511, 8.344, 2.638], [12.104, 5.627, 1.112], [8.482, 2.021, 12.206], [3.13, 9.378, 3.947], [0.835, 5.647, 12.619], [1.782, 3.104, 4.166], [4.389, 0.573, 5.888], [5.799, 4.62, 3.227], [1.483, 6.341, 2.299], [4.161, 4.292, 6.601], [9.188, 9.429, 5.82], [13.647, 7.799, 5.084], [9.069, 9.961, 13.395], [4.017, 1.732, 2.019], [1.514, 9.669, 7.395], [1.743, 12.679, 12.203], [5.918, 11.376, 6.455], [10.042, 12.642, 4.624], [9.903, 13.371, 9.554], [9.697, 4.399, 3.913], [12.207, 1.161, 11.477], [5.499, 3.037, 13.153], [5.189, 6.74, 0.144], [13.504, 13.517, 0.349], [3.125, 5.725, 9.911], [8.105, 13.616, 1.508], [12.568, 11.297, 11.812], [7.265, 12.903, 11.802], [7.533, 2.691, 6.303], [0.129, 9.086, 0.284], [11.827, 7.767, 11.605], [13.038, 12.948, 7.171], [8.267, 13.725, 7.912], [7.781, 5.726, 11.293], [8.861, 8.051, 9.245], [11.039, 6.016, 6.756], [5.439, 10.94, 0.341], [7.127, 6.602, 6.103], [8.546, 5.188, 0.578], [10.011, 3.034, 8.85], [5.494, 1.983, 9.511], [12.17, 9.566, 8.1], [1.341, 8.906, 10.649]]}}, "structure_relaxed_by_dft": {"cubic_cell_side_angstrom": 14.139, "positions_angstrom": {"As": [[13.248, 2.191, 8.326], [3.943, 12.143, 11.536], [11.118, 4.678, 10.16], [10.301, 7.078, 0.546], [1.527, 11.876, 2.202], [4.587, 6.539, 6.289], [11.804, 1.796, 2.649], [10.081, 13.644, 14.108], [9.855, 1.976, 13.992], [7.097, 5.636, 8.891], [6.149, 13.424, 5.12], [12.58, 3.453, 11.788], [10.977, 14.073, 6.169], [5.737, 8.831, 11.517], [1.015, 0.133, 2.094], [1.536, 0.538, 10.854], [9.217, 10.301, 9.676], [11.765, 13.567, 1.806], [9.527, 1.947, 3.621], [3.126, 11.826, 4.087], [9.909, 7.68, 2.986], [13.914, 11.551, 3.9], [11.205, 10.457, 4.964], [5.487, 13.104, 13.262], [13.491, 4.29, 9.61], [12.454, 3.232, 6.198], [13.921, 7.954, 7.471], [0.601, 4.257, 6.095], [0.94, 4.016, 2.166], [1.927, 2.204, 13.607], [2.555, 7.147, 11.743], [3.232, 3.655, 1.035], [6.303, 12.278, 8.517], [0.369, 13.506, 5.379], [12.719, 1.132, 4.858], [3.99, 10.048, 12.836], [8.037, 1.793, 1.588], [2.999, 0.335, 0.684]], "Ge": [[4.698, 0.082, 8.261], [6.476, 5.114, 13.101], [7.482, 4.562, 4.864], [6.785, 6.366, 1.837], [6.015, 3.594, 7.919], [4.881, 6.818, 8.76], [7.573, 10.499, 11.538], [0.063, 6.776, 0.475], [10.669, 9.907, 11.647], [9.962, 1.359, 10.523], [13.656, 9.253, 12.115], [1.024, 9.647, 4.992], [10.521, 8.079, 7.48]], "Se": [[4.918, 9.14, 9.269], [1.409, 2.445, 7.495], [5.193, 12.552, 3.086], [2.411, 13.714, 8.824], [10.959, 9.773, 2.587], [3.311, 1.972, 11.637], [7.585, 8.39, 2.666], [12.175, 5.635, 1.171], [8.311, 1.966, 12.125], [3.087, 9.404, 3.78], [0.765, 5.693, 12.558], [1.691, 3.132, 4.244], [4.258, 0.564, 5.977], [5.756, 4.718, 3.199], [1.541, 6.381, 2.267], [4.121, 4.219, 6.548], [9.272, 9.341, 5.858], [13.616, 7.834, 5.059], [9.025, 9.982, 13.387], [4.1, 1.78, 2.312], [1.536, 9.72, 7.296], [1.78, 12.762, 12.379], [5.812, 11.386, 6.352], [10.061, 12.564, 4.511], [9.871, 13.334, 9.455], [9.661, 4.37, 3.904], [12.106, 1.105, 11.504], [5.714, 3.057, 13.58], [5.242, 6.848, 0.102], [13.561, 14.101, 0.286], [3.021, 5.701, 9.845], [8.131, 13.52, 1.414], [12.58, 11.349, 11.898], [7.3, 12.869, 11.654], [7.464, 2.663, 6.257], [0.16, 9.112, 0.267], [11.843, 7.802, 11.63], [12.914, 12.961, 7.125], [8.222, 13.589, 7.793], [7.763, 5.618, 11.248], [8.982, 7.956, 9.312], [11.384, 6.088, 6.74], [5.579, 10.979, 0.283], [7.07, 6.578, 6.124], [8.585, 5.229, 0.601], [10.064, 2.969, 8.8], [5.669, 1.895, 9.509], [12.252, 9.573, 8.14], [1.35, 8.981, 10.629]]}}, "run_times": ["melt and quench on a learned NEP in LAMMPS, and an anneal on PET-MAD-S 1.6, 6 runs (100 atoms): 916 to 1,405 s each on 4 vCPUs (AMD EPYC).", "r²SCAN+rVV10 relaxation in VASP, 6 runs (100 atoms): 507 to 1,297 s each on 16 vCPUs (AMD EPYC).", "r²SCAN response to a field in VASP, 4 runs (100 atoms): 1,779 to 2,927 s each on 16 vCPUs (AMD EPYC).", "r²SCAN+rVV10 force constants in VASP, 4 runs (100 atoms): 443 to 632 s each on 16 vCPUs (AMD EPYC, Intel Xeon).", "r²SCAN+rVV10 elastic constants in VASP, 6 runs (100 atoms): 729 to 986 s each on 16 vCPUs (AMD EPYC, Intel Xeon).", "HSE06 levels in VASP, 4 runs (100 atoms): 182 to 375 s each on 16 vCPUs (AMD EPYC).", "r²SCAN optical spectrum in VASP, 4 runs (100 atoms): 361 to 539 s each on 16 vCPUs (AMD EPYC, Intel Xeon)."]}